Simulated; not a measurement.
{"material": "A free film of monoclinic (P2₁/c) ZrO2 with (001) faces, 6 layers of cations thick, at its crystal's own lattice, with 1 × (NH3 taken up) on each face of the cell", "series": ["A free film of monoclinic (P2₁/c) ZrO2 with (001) faces, 6 layers of cations thick, at its crystal's own lattice, with both faces ended alike. What changes is the ending.", "A free film of a compound in the phase monoclinic (P2₁/c) with (001) faces, 6 layers of cations thick, at its crystal's own lattice, with 1 × (NH3 taken up) on each face of the cell. What changes is the compound.", "A free film of monoclinic (P2₁/c) ZrO2 with (001) faces, 6 layers of cations thick, at its crystal's own lattice, with n × (NH3 taken up) on each face of the cell. What changes is the number n.", "A free film of ZrO2 with faces that come from the fluorite cube's {100}, 6 layers of cations thick, at its crystal's own lattice, with 1 × (NH3 taken up) on each face of the cell. What changes is the phase and its face."], "method": "Plane-wave PAW DFT in VASP 6.6.1, with static nuclei and a 600 eV cutoff, on a neutral periodic film of Zr12O24H6N2 with 14 Å of vacuum and a dipole correction. It was cut from the crystal's r²SCAN+rVV10 structure (indexed on a cell of 5.130, 5.234 and 5.291 Å at 90.0°, 99.1° and 90.0°), with a face of 5.130 × 5.234 Å at 90.0°. Energies are on a 2×2 k-mesh that is shifted off Γ. Levels are on a 2×2 one with Γ, which can miss a band's edge, and so are HSE06's energies, as differences from r²SCAN+rVV10's. One-shot HSE06 is HSE06's energy and levels on r²SCAN+rVV10's orbitals, without self-consistency. There is no vibrational energy, substrate or electrode. The learned potential PET-MAD, with an electrostatic term of ours, relaxed 483 arrangements of a face on 1 cut of the crystal, with the inside held, and then 48 whole films. It also relaxed 2 starts made from the forms that like films take at another thickness or strain, in a smaller cell or in a like compound. With steps from PET-MAD, r²SCAN+rVV10 relaxed 4 structures, and this is the lowest that keeps the phase. The others ended +0.03, +0.06 and +0.07 eV from it. No larger cell was searched, and no other phase unless this film or a like one fell into it. Every atom was free, with no symmetry. The other functionals' values are single points on that structure and on its crystal's. By our own marks, a film keeps its phase if at most a twentieth of its middle layers' bonds break, as few are new, and as vectors they lie within 0.42 Å of the crystal's on average. A bond that moves by over 1.2 Å counts as broken.", "known_errors": ["r²SCAN+rVV10's adsorption energies of water, with no vibrations, against 10 heats measured on oxides' powders: 39% off on average (our mark is 25%), and 10 are too large in size; the changes between them are 59% off (mark 50%), and 26 of 33 go the right way. This missed our marks.", "r²SCAN+rVV10's adsorption energies of water and ammonia, with no vibrations, against 6 from thermal desorption off single faces of TiO2 and MgO: 24% off on average (our mark is 25%), and 5 are too large in size; the changes between them are 40% off (mark 50%), and 6 of 6 go the right way. This met our marks.", "r²SCAN+rVV10's surface energies with water, against 7 measured on powders: 62% off on average (our mark is 25%), and 0 are too large in size; the changes between them are 92% off (mark 50%), and 13 of 17 go the right way. This missed our marks.", "The crystals' ionisation energies in HSE06, one-shot or self-consistent, against 9 from photoemission on oxides and GaN: 7% off on average (our mark is 10%), and 3 are too large in size; the changes between them are 71% off (mark 50%), and 24 of 27 go the right way. This missed our marks.", "A search with twice the effort, from another seed, found a lower form, by over 0.02 J/m², in 3 of 34 films with an ending or moved ions that keep their phase. The largest gain was 0.09 J/m², or 8% of their mean surface energy.", "The records give the forms so found, but a film with no such start may have missed as much.", "With hydrogen on the faces, the levels depend on which of several nearly tied arrangements is lowest. In 33 of our first 94 watered films with several forms, those within 0.1 eV of each other differed by over 0.5 eV in the vacuum's step, and by up to 1.9 eV, or 30% of an ionisation energy.", "In PBEsol, Quantum ESPRESSO's energies for each area differ from VASP's by 1.1% on average, in 82 of our bare films.", "On average over the 319 of our bare ZrO2 films that had both, one-shot HSE06 differs from self-consistent HSE06 by 0.2% in the energy for each area, +0.05 eV (+0.6%) in the ionisation energy and +0.12 eV (+2.4%) in the gap."], "thickness_at_the_crystal's_density_nm": 1.57, "r²SCAN+rVV10_phase": "Of the 42 bonds that its middle has as cut, it has broken 0, and it has made 0 new. As vectors they lie 0.03 Å from the crystal's. The coordination there is 6.7. So it keeps its phase.", "energies": {"about": "The film's energy over that of its crystal and the gases, for the area of its two faces, so it's their mean. The cell takes up 2 NH3, as free molecules at 0 K.", "surface_energy_J_per_m2": {"r²SCAN+rVV10": 0.923, "r²SCAN": 0.807, "PBEsol": 0.708, "LDA": 0.67, "one-shot HSE06": 0.782, "HSE06": 0.779, "spread_as_percent_of_the_main_value": 27}, "the_compound's_usual_phase": "monoclinic (P2₁/c)", "the_film's_energy_over_that_phase's_crystal_and_the_gases_meV_per_cation": {"r²SCAN+rVV10": 257.7, "r²SCAN": 225.3, "PBEsol": 197.8, "LDA": 187.1, "one-shot HSE06": 218.5, "HSE06": 217.6}, "coverage": "3.72 × (NH3 taken up) per nm²", "energy_of_the_change_from_the_bare_film_eV": {"for": "each (NH3 taken up)", "r²SCAN+rVV10": -1.512, "r²SCAN": -1.295, "PBEsol": -1.405, "LDA": -1.959, "one-shot HSE06": -1.162, "HSE06": -1.168, "methods_agree_on_the_sign": "yes"}}, "r²SCAN+rVV10_stress": {"about": "The film's stress beyond its crystal's, as the mean of its two faces. It's positive where a face would shrink, and x is along the cell's first axis.", "surface_stress_N_per_m": {"xx": -0.05, "yy": 0.47, "xy": 0.51}}, "levels_eV": {"the_top's_vacuum_over_the_bottom's": {"r²SCAN+rVV10": 0.0, "r²SCAN": 0.0, "PBEsol": 0.0, "LDA": 0.0, "HSE06": 0.0}, "about_the_edges": "Against the vacuum beside each face. The film's own edges are its last filled and first empty levels, wherever in the film they lie. The crystal's edges are those of the bulk, placed by the mean potential at the middle layers' cations, so they leave out surface states and confinement.", "the_film's_own_edges": {"r²SCAN+rVV10": {"top": {"ionisation_energy": 6.01, "electron_affinity": 2.31}, "bottom": {"ionisation_energy": 6.01, "electron_affinity": 2.31}, "gap": 3.7}, "one-shot HSE06": {"top": {"ionisation_energy": 6.71, "electron_affinity": 1.87}, "bottom": {"ionisation_energy": 6.71, "electron_affinity": 1.87}, "gap": 4.85}, "HSE06": {"top": {"ionisation_energy": 6.69, "electron_affinity": 1.93}, "bottom": {"ionisation_energy": 6.69, "electron_affinity": 1.93}, "gap": 4.76}}, "the_crystal's_edges": {"r²SCAN+rVV10": {"top": {"ionisation_energy": 6.51, "electron_affinity": 2.37}, "bottom": {"ionisation_energy": 6.51, "electron_affinity": 2.36}, "gap": 4.14}, "one-shot HSE06": {"top": {"ionisation_energy": 7.24, "electron_affinity": 1.93}, "bottom": {"ionisation_energy": 7.24, "electron_affinity": 1.92}, "gap": 5.31}, "HSE06": {"top": {"ionisation_energy": 7.22, "electron_affinity": 1.99}, "bottom": {"ionisation_energy": 7.22, "electron_affinity": 1.99}, "gap": 5.22}}, "change_in_the_crystal's_ionisation_energy_from_the_bare_film_as_the_faces'_mean": {"r²SCAN+rVV10": -1.11, "one-shot HSE06": -1.11, "HSE06": -1.11, "methods_agree_on_the_sign": "yes"}, "a_triplet's_energy_over_this_state_in_r²SCAN+rVV10": "about 4.3. "}, "r²SCAN+rVV10_structure": {"about": "Coordinations are Hoppe's effective ones, with their weighted bond lengths. An anion's charge is Bader's, with its hydrogens'. A face's anions are those down to 1.2 Å under its outer layer of cations.", "space_group_within_0.05_A": "P-1", "its_cut_leaves_two_like_faces": true, "the_crystal": {"coordination": 6.7, "bond_A": 2.143, "bader_charge_e": 2.67, "anions": ["4 O on 3 cations at 2.10 Å, -1.31 e", "4 O on 4 cations at 2.21 Å, -1.36 e"]}, "layers_of_cations_from_the_top": {"coordination": [6.2, 6.6, 6.7, 6.7, 6.6, 6.2], "bond_A": [2.138, 2.14, 2.143, 2.143, 2.14, 2.138], "bader_charge_e": [2.62, 2.67, 2.67, 2.67, 2.67, 2.62]}, "spacings_between_them_A": [2.626, 2.62, 2.623, 2.62, 2.626], "their_changes_from_the_crystal's_percent": [0.5, 0.3, 0.4, 0.3, 0.5], "each_face's_anions_and_any_foreign_ones_inside": {"top": ["1 NH2 on 2 cations at 2.28 Å, -0.59 e", "1 O on 2 cations at 2.01 Å, -1.26 e", "1 O on 3 cations at 2.13 Å, -1.33 e", "1 OH on 2 cations at 2.18 Å, -0.72 e"], "bottom": ["1 NH2 on 2 cations at 2.28 Å, -0.59 e", "1 O on 2 cations at 2.01 Å, -1.26 e", "1 O on 3 cations at 2.13 Å, -1.33 e", "1 OH on 2 cations at 2.18 Å, -0.72 e"]}, "cell_A": [[5.13, 0.0, 0.0], [0.0, 5.234, 0.0], [0.0, 0.0, 31.7]], "fractional_positions": {"H": "0.3386 0.2017 0.7787; 0.5694 0.3936 0.7631; 0.0801 0.0010 0.7346; 0.1171 0.9987 0.2654; 0.6277 0.6061 0.2369; 0.8585 0.7978 0.2213", "N": "0.4402 0.2603 0.7530; 0.7569 0.7395 0.2470", "O": "0.3121 0.7611 0.7398; 0.9599 0.1371 0.7249; 0.8285 0.6445 0.6962; 0.4793 0.2376 0.6684; 0.3869 0.7505 0.6596; 0.0299 0.3337 0.6405; 0.9154 0.8361 0.6099; 0.5640 0.2574 0.5862; 0.4686 0.7410 0.5784; 0.1117 0.1628 0.5567; 0.0006 0.6622 0.5264; 0.6463 0.2413 0.5038; 0.5507 0.7577 0.4962; 0.1964 0.3369 0.4736; 0.0854 0.8364 0.4433; 0.7284 0.2583 0.4216; 0.6330 0.7420 0.4138; 0.2816 0.1633 0.3901; 0.1671 0.6658 0.3595; 0.8102 0.2492 0.3404; 0.7178 0.7621 0.3316; 0.3686 0.3552 0.3038; 0.2373 0.8626 0.2751; 0.8851 0.2387 0.2602", "Zr": "0.5920 0.9557 0.7106; 0.1844 0.4682 0.7032; 0.6960 0.5345 0.6309; 0.2547 0.0420 0.6172; 0.7720 0.9563 0.5480; 0.3406 0.4580 0.5348; 0.8568 0.5412 0.4653; 0.4250 0.0429 0.4520; 0.9422 0.9576 0.3828; 0.5010 0.4649 0.3691; 0.0127 0.5317 0.2968; 0.6052 0.0441 0.2894"}}, "run_times": ["a crystal's r²SCAN+rVV10 relaxation in VASP, with steps from PET-MAD (12 atoms): 274 s on 16 vCPUs (AMD EPYC).", "a search of the faces with the learned potential PET-MAD, 5 runs (36 to 44 atoms): 143 to 200 s each on 16 vCPUs (AMD EPYC, Intel Xeon).", "a film's r²SCAN+rVV10 relaxation in VASP, with steps from PET-MAD, 5 runs (36 to 44 atoms): 444 to 842 s each on 16 vCPUs (AMD EPYC, Intel Xeon).", "relaxations with the learned potential PET-MAD, 3 runs (36 to 44 atoms): 27 to 38 s each on 8 vCPUs (AMD EPYC, Intel Xeon).", "a film's single points in VASP, in r²SCAN+rVV10, r²SCAN, PBEsol and the LDA, with Bader's charges by critic2, 2 runs (36 to 44 atoms): 471 to 659 s each on 16 vCPUs (AMD EPYC).", "a film's r²SCAN+rVV10 single point in VASP, as a triplet (44 atoms): 1,759 s on 16 vCPUs (AMD EPYC).", "a film's one-shot HSE06 single point in VASP, after one in r²SCAN+rVV10, 2 runs (36 to 44 atoms): 351 to 529 s each on 16 vCPUs (AMD EPYC).", "a film's HSE06 single point in VASP, after one in r²SCAN+rVV10, 2 runs (36 to 44 atoms): 2,666 to 2,932 s each on 32 vCPUs (AMD EPYC, Intel Xeon).", "a crystal's single points in VASP, in r²SCAN+rVV10, r²SCAN, PBEsol and the LDA, with Bader's charges by critic2 (12 atoms): 157 s on 8 vCPUs (Intel Xeon).", "a crystal's one-shot HSE06 single point in VASP, after one in r²SCAN+rVV10, 2 runs (12 atoms): 108 to 197 s each on 8 vCPUs (AMD EPYC, Intel Xeon).", "a crystal's HSE06 single point in VASP, after one in r²SCAN+rVV10 (12 atoms): 645 s on 16 vCPUs (Intel Xeon).", "a crystal's single points in VASP, in r²SCAN+rVV10, r²SCAN, PBEsol and the LDA, with Bader's charges by critic2 (12 atoms): 179 s on 16 vCPUs (AMD EPYC).", "a crystal's HSE06 single point in VASP, after one in r²SCAN+rVV10 (12 atoms): 1,148 s on 32 vCPUs (AMD EPYC).", "a molecule's r²SCAN+rVV10 relaxation in VASP, and its single points in the other functionals (4 atoms): 344 s on 16 vCPUs (Intel Xeon)."]}